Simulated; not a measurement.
{"formula": "C18H18ClFeN", "space_group": "P-1", "property": "orbital make-up of the electronic states", "method": {"name": "r²SCAN+rVV10, with Löwdin's projections of the states", "program": "our DFT code", "known_error": "In our tests on 61 crystals, our DFT code and VASP agreed within 0.05 eV on a centre and 1 point on a share nine times in ten, but another choice of orbitals often changes a share by 10 to 60% of itself, and typically moves a centre by 0.1 eV, or by 0.3 for an early metal's d and 0.7 for a metal's p."}, "notes": ["Our DFT code projects the states on free atoms' orbitals, made orthogonal by Löwdin's method, and our own script averages over energy, so counts and shares are approximate.", "A shell's centre is the mean energy of the middle 80% of its filled states, over all its element's atoms, and its marks are the means around their 10% and 90% points. Its count includes its share of the bonds, so a formally empty shell has one too.", "What a shell has below the lowest energy that is counted, as in the 2s bands of N, O and F, is left out, so its count can be short.", "Energies are from the valence-band top, and states are counted down to −12 eV. A shell may have gaps between its marks, so its centre is a mean and needn't be a level. Weight in a distant band can pull a mark far out, and the centre too.", "The shares of the highest filled and the lowest empty state are means over any states that are degenerate with them. Those within 0.3 eV can differ, since a flatter band nearby can outweigh that state.", "The rest of the states lies in shells that aren't named, such as most elements' outer s, or in no orbital, as between the atoms. Most metals' empty p shells aren't projected on, so their neighbours' counts and shares take in part of that weight.", "The remaining notes are on the crystal's structure and ground state.", "In a crystal of molecules, the gap in r²SCAN+rVV10 was typically 35 to 45% narrower than by G₀W₀ in our tests."], "values": {"filled_shells": {"N 2p": {"electrons_per_atom": 3.1, "centre_eV": -4.9, "lower_mark_eV": -8.6, "upper_mark_eV": -0.2}, "H 1s": {"electrons_per_atom": 0.7, "centre_eV": -6.62, "lower_mark_eV": -9.6, "upper_mark_eV": -4.1}, "Fe 3d": {"electrons_per_atom": 6.7, "centre_eV": -0.59, "lower_mark_eV": -3.5, "upper_mark_eV": 0.0}, "C 2p": {"electrons_per_atom": 2.8, "centre_eV": -5.41, "lower_mark_eV": -9.4, "upper_mark_eV": -1.9}, "Cl 3p": {"electrons_per_atom": 5.1, "centre_eV": -4.18, "lower_mark_eV": -7.3, "upper_mark_eV": -2.4}}, "shares_within_0.3_eV_of_the_valence_band_top_percent": {"Fe 3d": 65, "C 2p": 23, "N 2p": 8, "H 1s": 2, "the rest": 1}, "shares_within_0.3_eV_of_the_conduction_band_bottom_percent": {"C 2p": 51, "Fe 3d": 39, "H 1s": 2, "Cl 3p": 1, "the rest": 7}, "shares_of_the_highest_filled_state_percent": {"Fe 3d": 75, "C 2p": 19, "N 2p": 4, "H 1s": 1, "the rest": 1}, "shares_of_the_lowest_empty_state_percent": {"C 2p": 76, "Fe 3d": 10, "Cl 3p": 2, "H 1s": 2, "the rest": 10}}, "structure": {"cell": {"a": 7.979, "b": 10.107, "c": 10.292, "alpha": 116.68, "beta": 90.22, "gamma": 107.57}, "sites": [["N", "2i", 0.2484, 0.323, 0.447], ["H", "2i", 0.0078, 0.7368, 0.9462], ["H", "2i", 0.0699, 0.4964, 0.8112], ["H", "2i", 0.0367, 0.7388, 0.4669], ["H", "2i", 0.0478, 0.3644, 0.3517], ["H", "2i", 0.0954, 0.0224, 0.6051], ["H", "2i", 0.1418, 0.2292, 0.2273], ["H", "2i", 0.196, 0.544, 0.0338], ["H", "2i", 0.2368, 0.2727, 0.8744], ["H", "2i", 0.2218, 0.6056, 0.5278], ["H", "2i", 0.2543, 0.1621, 0.5176], ["H", "2i", 0.2641, 0.4333, 0.3133], ["H", "2i", 0.2995, 0.9905, 0.1057], ["H", "2i", 0.3678, 0.9252, 0.4871], ["H", "2i", 0.4103, 0.1803, 0.4006], ["H", "2i", 0.4335, 0.3446, 0.6807], ["H", "2i", 0.467, 0.8076, 0.2178], ["H", "2i", 0.4676, 0.8177, 0.9776], ["H", "2i", 0.4755, 0.4304, 0.076], ["Fe", "2i", 0.12, 0.8085, 0.2352], ["C", "2i", 0.022, 0.8221, 0.0602], ["C", "2i", 0.0324, 0.0521, 0.7022], ["C", "2i", 0.0588, 0.5958, 0.2313], ["C", "2i", 0.1074, 0.1827, 0.845], ["C", "2i", 0.1151, 0.7206, 0.379], ["C", "2i", 0.1445, 0.0334, 0.2922], ["C", "2i", 0.1767, 0.9553, 0.1445], ["C", "2i", 0.1719, 0.3389, 0.3291], ["C", "2i", 0.1997, 0.6172, 0.1498], ["C", "2i", 0.2733, 0.1752, 0.4185], ["C", "2i", 0.2848, 0.5936, 0.613], ["C", "2i", 0.2908, 0.8196, 0.3891], ["C", "2i", 0.3109, 0.4511, 0.5833], ["C", "2i", 0.3412, 0.7202, 0.7534], ["C", "2i", 0.3432, 0.7562, 0.2472], ["C", "2i", 0.4004, 0.447, 0.6994], ["C", "2i", 0.425, 0.7162, 0.8694], ["C", "2i", 0.4542, 0.5766, 0.8381], ["Cl", "2i", 0.3026, 0.8926, 0.7847]], "relaxed_in": "r²SCAN+rVV10", "starting_structure": "a measured one from the Crystallography Open Database"}, "ground_state": {"method": "r²SCAN+rVV10", "program": "our DFT code", "energy_above_hull_meV_per_atom": 211, "magnetic_order": "none"}, "notes_on_the_results": {"notes": ["The remaining notes are on the crystal's structure and ground state.", "Its volume ends 7% smaller than in the measured structure from which it began. The calculation leaves out thermal and zero-point expansion."]}, "run_times": {"this_property": ["Our DFT code, r²SCAN+rVV10 single point with density of states (78 atoms, 36 k-points, 336-point k-mesh for the density of states): 5.8 min on 16 vCPUs (Intel Xeon)."]}}